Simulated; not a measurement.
{"formula": "K3NiO2", "space_group": "P4_2/mnm", "property": "band gap and magnetic moments under pressure", "method": {"name": "r²SCAN, from cells of slightly less and more volume with the shape and atoms relaxed, at 0 K", "program": "dft", "known_error": "In our tests of r²SCAN on nine mostly stiff crystals without moments, the gap's dE/d ln V was on average 1.0 eV from the measured one and its dE/dP 7 meV per GPa, though a soft crystal's error per GPa can be many times that, and those tests say nothing of a magnet's slopes."}, "notes": ["The remaining notes are on the crystal's structure and ground state.", "r²SCAN can choose the wrong magnetic order, or give one to a crystal that really has none."], "caution": "Some of these results are doubtful; see the notes after them.", "values": {"gap_slope_with_pressure_meV_per_GPa": -15.2, "gap_slope_with_log_volume_eV": 0.47, "least_direct_gap_slope_with_log_volume_eV": 0.25, "log_moment_slope_with_log_volume": 0.18, "hydrostatic_bulk_modulus_GPa": 31.2}, "structure": {"cell": {"a": 6.048, "c": 6.901}, "sites": [["K", "2a", 0, 0, 0], ["K", "4d", 0, 0.5, 0.25], ["Ni", "2b", 0, 0, 0.5], ["O", "4f", 0.2951, 0.2951, 0]], "relaxed_in": "r²SCAN", "starting_structure": "a calculated one from the Materials Project"}, "ground_state": {"method": "r²SCAN", "program": "dft", "energy_above_hull_meV_per_atom": 0, "band_gap_eV": 0.84, "magnetic_order": "ferromagnetic", "kind_of_order_is_decided_in_this_method": false}, "notes_on_the_results": {"notes": ["With 2% less and more volume (steps of 0.02 in ln V), and the shape and atoms relaxed, in the same magnetic order, the pressure changes by +0.65 and −0.60 GPa, which is a bulk modulus of 31.2 GPa. Each 1% of volume changes a by 0.17% and c by 0.66%.", "The r²SCAN gap changes by −10 meV when squeezed and by +9 meV when stretched, so dE/d ln V is 0.47 eV and dE/dP is −15.2 meV per GPa.", "The least direct gap changes by −5 meV when squeezed and by +5 meV when stretched, so its dE/d ln V is 0.25 eV and its dE/dP is −7.9 meV per GPa.", "The integral of the spin density's size, which is 0.21 μB per atom, changes by −0.35% when squeezed and by +0.36% when stretched, so d ln m/d ln V is 0.18. The net moment doesn't change.", "A slope of under 1 eV in the volume is within the method's error, so even its sign is unsure.", "The remaining notes are on the crystal's structure and ground state.", "The magnetic order is undecided, since the lowest states are too close to rank with confidence.", "The gap depends on the order: in r²SCAN and on the same k-points, another state, with opposed spins and no net moment, has a gap that is 0.09 eV wider.", "Without a U, the gap in r²SCAN of a compound with moments on an open d shell can be several times too narrow."]}, "run_times": {"this_property": ["r²SCAN relaxation in a fixed cell, 5 runs (12 atoms, 150 k-points, spin-polarised): from 12 s to 18 s (both of those: 1 step) on 16 vCPUs (AMD EPYC), summing to 79 s.", "r²SCAN single point with band energies, 3 runs (12 atoms, 150 k-points, bands at 53 k-points, spin-polarised): 11 to 20 s each on 16 vCPUs (AMD EPYC), summing to 44 s.", "Together these used 33 vCPU-minutes."]}}